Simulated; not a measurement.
{"formula": "C12H8N4S4Zn", "space_group": "C2/c", "property": "orbital make-up of the electronic states", "method": {"name": "r²SCAN+rVV10, with Löwdin's projections of the states", "program": "our DFT code", "known_error": "In our tests on 61 crystals, our DFT code and VASP agreed within 0.05 eV on a centre and 1 point on a share nine times in ten, but another choice of orbitals often changes a share by 10 to 60% of itself, and typically moves a centre by 0.1 eV, or by 0.3 for an early metal's d and 0.7 for a metal's p."}, "notes": ["Our DFT code projects the states on free atoms' orbitals, made orthogonal by Löwdin's method, and our own script averages over energy, so counts and shares are approximate.", "A shell's centre is the mean energy of the middle 80% of its filled states, over all its element's atoms, and its marks are the means around their 10% and 90% points. Its count includes its share of the bonds, so a formally empty shell has one too.", "In our tests against measurement (in arXiv:1505.05245 and arXiv:2007.11150), r²SCAN put the d states of Zn and Cd 1.6 to 3.2 eV too high.", "Energies are from the valence-band top, and states are counted down to −12 eV, or −17 for Zn 3d. A shell may have gaps between its marks, so its centre is a mean and needn't be a level. Weight in a distant band can pull a mark far out, and the centre too.", "The shares of the highest filled and the lowest empty state are means over any states that are degenerate with them. Those within 0.3 eV can differ, since a flatter band nearby can outweigh that state.", "The rest of the states lies in shells that aren't named, such as most elements' outer s, or in no orbital, as between the atoms. Most metals' empty p shells aren't projected on, so their neighbours' counts and shares take in part of that weight.", "The remaining notes are on the crystal's structure and ground state.", "The gap in r²SCAN+rVV10 is typically 20 to 30% too narrow, by our tests."], "caution": "Some of these results are doubtful; see the notes after them.", "values": {"filled_shells": {"Zn 3d": {"electrons_per_atom": 9.9, "centre_eV": -5.29, "lower_mark_eV": -7.0, "upper_mark_eV": -3.1}, "C 2p": {"electrons_per_atom": 2.6, "centre_eV": -5.12, "lower_mark_eV": -9.6, "upper_mark_eV": -1.7}, "N 2p": {"electrons_per_atom": 3.8, "centre_eV": -4.32, "lower_mark_eV": -8.7, "upper_mark_eV": -0.4}, "H 1s": {"electrons_per_atom": 0.7, "centre_eV": -6.35, "lower_mark_eV": -10.5, "upper_mark_eV": -3.7}, "S 3p": {"electrons_per_atom": 4.1, "centre_eV": -2.34, "lower_mark_eV": -6.1, "upper_mark_eV": -0.1}}, "shares_within_0.3_eV_of_the_valence_band_top_percent": {"S 3p": 69, "N 2p": 26, "C 2p": 3, "Zn 3d": 1, "the rest": 2}, "shares_within_0.3_eV_of_the_conduction_band_bottom_percent": {"C 2p": 64, "N 2p": 22, "S 3p": 6, "the rest": 8}, "shares_of_the_highest_filled_state_percent": {"S 3p": 68, "N 2p": 26, "C 2p": 3, "Zn 3d": 1, "the rest": 2}, "shares_of_the_lowest_empty_state_percent": {"C 2p": 62, "N 2p": 22, "S 3p": 8, "the rest": 8}}, "structure": {"cell": {"a": 15.561, "b": 9.436, "c": 10.971, "beta": 101.77}, "sites": [["Zn", "4e", 0, 0.049, 0.25], ["C", "8f", 0.0349, 0.2836, 0.9348], ["C", "8f", 0.0406, 0.3653, 0.5984], ["C", "8f", 0.0404, 0.1886, 0.0316], ["C", "8f", 0.0969, 0.2504, 0.4371], ["C", "8f", 0.1082, 0.3479, 0.5329], ["C", "8f", 0.1716, 0.1146, 0.7711], ["N", "8f", 0.0236, 0.172, 0.4042], ["N", "8f", 0.1077, 0.0447, 0.7426], ["H", "8f", 0.0895, 0.2942, 0.8882], ["H", "8f", 0.0981, 0.1226, 0.0603], ["H", "8f", 0.1473, 0.2348, 0.3829], ["H", "8f", 0.1681, 0.4096, 0.5558], ["S", "8f", 0.0572, 0.4925, 0.7186], ["S", "8f", 0.2431, 0.2873, 0.1901]], "relaxed_in": "r²SCAN+rVV10", "starting_structure": "a measured one from the Crystallography Open Database"}, "ground_state": {"method": "r²SCAN+rVV10", "program": "our DFT code", "energy_above_hull_meV_per_atom": 239, "magnetic_order": "none"}, "notes_on_the_results": {"notes": ["What a shell has below the lowest energy that is counted, as in the 2s bands of N, O and F, is left out, so its count can be short. That limit may run through a band here, so the marks and centres of H 1s may depend on it.", "The remaining notes are on the crystal's structure and ground state.", "Its volume ends 7% smaller than in the measured structure from which it began. The calculation leaves out thermal and zero-point expansion."]}, "run_times": {"this_property": ["Our DFT code, r²SCAN+rVV10 single point with density of states (58 atoms, 3×3×3 k-mesh, 294-point k-mesh for the density of states): 97 s on 16 vCPUs (AMD EPYC)."]}}